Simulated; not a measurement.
{"formula": "MgThNpO6", "space_group": "P-31c", "property": "magnetic ground state among collinear orders", "method": {"name": "r²SCAN+U (U = 1 eV on Np)", "program": "dft", "known_error": "Our tests don't give its error for the magnetic order of a compound of Np or Pu, and it can choose the wrong order, or give one to a crystal that really has none."}, "notes": ["The moments are spins alone, and a site's is that within a sphere whose radius is about 0.4 of its atom's shortest bond.", "The values with spin–orbit coupling rest on a further run, with no atom moved and the spins started along c. All the others leave it out. A small change in an actinide's spin doesn't show that the coupling matters little.", "The moments on neptunium are the spins alone, without the orbital moment, which opposes the spin and is usually as large or larger. The real moments on neptunium, and their order, may be quite different, or they may vanish.", "With spin–orbit coupling a gap in r²SCAN+U is usually too narrow, so it needn't be nearer the real one than the gap without."], "caution": "Some of these results are doubtful; see the notes after them.", "values": {"magnetic_order": "antiferromagnetic", "kind_of_order_is_decided_in_this_method": false, "net_moment_μB_per_formula_unit": 0.0, "site_moments_μB": {"Np": [1.06, -1.06], "O": [0.05, -0.05]}, "with_spin_orbit": {"sizes_of_spin_moments_μB": {"Np": 0.98}}, "without_it_on_the_same_k_points": {"sizes_of_spin_moments_μB": {"Np": 1.06}}, "list_of_orders": [{"order": "the ground state's order (spins opposed in none of the Np–Np pairs at 5.38 Å and all at 5.92 Å)", "energy_meV_per_magnetic_atom": -0.3}, {"order": "spins opposed in none of the Np–Np pairs at 5.38 Å and half at 5.92 Å", "energy_meV_per_magnetic_atom": -0.2}, {"order": "parallel spins", "energy_meV_per_magnetic_atom": 0}, {"order": "spins opposed in 2/3 of the Np–Np pairs at 5.38 Å and 1/3 at 5.92 Å", "energy_meV_per_magnetic_atom": 0.1}]}, "structure": {"cell": {"a": 5.382, "c": 10.079}, "sites": [["Mg", "2c", "1/3", "2/3", 0.25], ["Th", "2b", 0, 0, 0], ["Np", "2d", "2/3", "1/3", 0.25], ["O", "12i", 0.0052, 0.3532, 0.638]], "relaxed_in": "r²SCAN+U (U = 1 eV on Np)", "starting_structure": "a calculated one from the Alexandria database"}, "ground_state": {"method": "r²SCAN+U", "program": "dft", "energy_above_hull_meV_per_atom": 67}, "notes_on_the_results": {"notes": ["By their coarse meshes of k-points, the list's energies can be several meV off.", "The lowest orders that were compared lie within 1 meV per magnetic atom of each other, so in this method the crystal would order only below about 10 K, if at all, unless other pairs of spins couple more strongly.", "The magnetic order is undecided, since the lowest states are too close to rank with confidence. One of them has a net moment of 1.0 μB per formula unit, and the values are for another. Spins are parallel out to 5.38 Å, and opposed in all of the Np–Np pairs at 5.92 Å and in all at 8.00 Å. The spins form alternating (001) layers, 5.0 Å apart.", "This is the lowest state found from seven collinear starts. The list's distances and energies, per Np, are from rougher runs with fewer k-points, on the structure relaxed from parallel spins. With the full k-points, and relaxed only where that promised a gain, this state lies 0.3 meV per Np below parallel spins. Relaxing this order promised next to no gain, so its structure is the one to which the parallel start relaxed. In the rougher runs, an opposed order at +0.1 meV per Np has a gap in r²SCAN+U that is 0.05 eV wider than parallel spins'. The list leaves out further states, from +0.2 up.", "The electrons with a U may settle in several states, and this is the lowest that a search found in this cell."]}}